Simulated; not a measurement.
{"formula": "Gd3Ru", "space_group": "Pnma", "property": "magnetic ground state among collinear orders", "method": {"name": "r²SCAN", "program": "dft", "known_error": "On compounds whose moments are Gd's in our tests, it told rightly whether a magnet has a net moment or is an antiferromagnet in 74 of 88, and gave a net moment to 14 of the 68 antiferromagnets. Its competing phases and elements may have used any of our builds. Put on one zero, their energies agreed within 0.13 meV per atom in nine of ten, but about one magnetic run in fifty ended in another state."}, "notes": ["The moments are spins alone, and a site's is that within a sphere whose radius is about 0.4 of its atom's shortest bond.", "A label such as Gd1 counts that element's sites, in the structure's order.", "r²SCAN can give a metal moments that are too large, or that the real one lacks, and can choose the wrong order."], "caution": "Some of these results are doubtful; see the notes after them.", "values": {"magnetic_order": "ferromagnetic", "kind_of_order_is_decided_in_this_method": false, "net_moment_μB_per_formula_unit": 22.68, "magnetisation_T": 2.41, "site_moments_μB": {"Gd1": 7.15, "Gd2": 7.19, "Ru": -0.37}, "spin_polarisation_at_fermi_level_percent": -2, "list_of_orders": [{"order": "parallel spins", "energy_meV_per_magnetic_atom": 0}, {"order": "spins opposed in none of the Ru–Ru pairs at 4.38 Å, all at 5.14 Å, none of the Gd2–Gd2 pairs at 3.50 Å, all at 3.53 Å, none of the Gd1–Gd2 pairs at 3.58 Å and all of the Gd1–Ru pairs at 2.72 Å", "energy_meV_per_magnetic_atom": 13.5}, {"order": "spins opposed in all of the Ru–Ru pairs at 4.38 Å, all at 5.14 Å, none of the Gd2–Gd2 pairs at 3.50 Å, all at 3.53 Å, all of the Gd1–Gd2 pairs at 3.58 Å and none of the Gd1–Ru pairs at 2.72 Å (0.2 μB on Ru)", "energy_meV_per_magnetic_atom": 14.0}]}, "structure": {"cell": {"a": 7.227, "b": 9.575, "c": 6.329}, "sites": [["Gd", "4c", 0.0453, 0.25, 0.1429], ["Gd", "8d", 0.1716, 0.0671, 0.6701], ["Ru", "4c", 0.3801, 0.25, 0.9461]], "relaxed_in": "r²SCAN", "starting_structure": "a calculated one from the Open Quantum Materials Database"}, "ground_state": {"method": "r²SCAN", "program": "dft", "energy_above_hull_meV_per_atom": 0}, "notes_on_the_results": {"notes": ["By their coarse meshes of k-points, the list's energies can be several meV off.", "The polarisation is averaged over about 0.1 eV, and is negative since it favours the minority spin.", "The magnetic order is undecided, since the lowest states are too close to rank with confidence. One of them has opposed spins and no net moment, and the values are for another. The opposed moments on Ru are too small to count in the order's name, and over 0.5 μB they would make it ferrimagnetic.", "This is the lowest state found from 18 collinear starts. The list's distances and energies, per Gd, are from rougher runs with fewer k-points, on the structure relaxed from parallel spins. With the two compared states relaxed and with the full k-points, the best other state lies 3.4 meV per Gd higher. The list leaves out further states, from +25 up.", "The best other state, which lay at +13.5 meV per Gd in the rougher runs, has relaxed into a structure that differs from the ground state's by a strain of up to 1.7% and shifts of up to 0.12 Å. A start with parallel spins that is relaxed from there reaches no clearly lower form."]}}